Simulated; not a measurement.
{"formula": "TlSrF5", "space_group": "C2/c", "property": "phonon spectrum", "method": {"name": "harmonic phonons by finite displacements in r²SCAN", "program": "The DFT code for the forces and phonopy 4.13 for the interpolation, with our own scripts for the force constants and sums", "known_error": "In our tests of r²SCAN on insulators without moments, the highest optical frequency at Γ, without any longitudinal shift, was typically 1.3% from the measured one (91 crystals) and the entropy at 298 K 1.2% (62), with nine in ten within about 6 and 4%, but one soft polar mode was 30% too low."}, "notes": ["The force constants are from frozen waves at 6 distinct wavevectors, on a superlattice that is at least 8 Å across.", "The LO–TO splitting is from Born charges and ε∞ found by perturbation theory with r²SCAN.", "The optical frequencies at Γ are without the shift of the longitudinal modes.", "The sums over the modes are given whether or not the crystal survives to each temperature, and leave out anharmonicity and thermal expansion.", "An instability between the calculated wavevectors could be missed, as could a weak one to a uniform strain.", "The Debye temperature is that of a Debye spectrum with the same mean frequency, and can lie far from the usual one, which rests on the sound waves.", "The dispersion's lines are in the reciprocal axes of the conventional cell, and run from Γ up to the wave that doubles the primitive cell. A point with * is interpolated, which is least sure for the lowest branches, and can make a real mode imaginary. At ζ = 0 the longitudinal modes have their shift for that direction. On a superlattice under 10 Å across, a low mode with * can be off by half or more, as one was in our test of HfVGe. Here the interpolation may well make the lowest modes too soft.", "Wavevectors q are in the reciprocal axes of the conventional cell. After ≡ comes the shortest equivalent one.", "The vibrations are calculated without spin–orbit coupling, which can shift them with such heavy atoms.", "The remaining notes are on the crystal's structure and ground state.", "The gap of a halide in r²SCAN is typically 25 to 35% too narrow, by our tests."], "caution": "Some of these results are doubtful; see the notes after them.", "values": {"has_imaginary_modes": false, "highest_frequency_cm-1": 472, "optical_frequencies_at_gamma_cm-1": [47, 58, 99, 105, 113, 114, 122, 124, 144, 152, 155, 157, 186, 186, 191, 209, 211, 216, 219, 224, 232, 237, 257, 260, 266, 287, 293, 297, 316, 320, 321, 350, 360, 360, 372, 391, 392, 411, 449], "highest_longitudinal_frequency_at_gamma_cm-1": 472, "frequencies_at_zone_boundary_cm-1": {"q = (1, 0, 0) ≡ (0, 1, 0)": [20, 32, 43, 56, 80, 92, 94, 114, 115, 116, 133, 134, 144, 150, 173, 175, 191, 197, 199, 213, 224, 227, 230, 254, 254, 255, 260, 261, 284, 304, 305, 305, 315, 348, 356, 357, 368, 389, 398, 403, 417, 472], "q = (1/2, 1/2, 0)": [59, 68, 78, 82, 90, 95, 114, 123, 125, 129, 136, 136, 149, 159, 160, 173, 176, 188, 209, 210, 216, 229, 230, 233, 238, 250, 257, 269, 282, 289, 298, 310, 316, 331, 351, 362, 367, 381, 396, 402, 434, 454], "q = (1, 0, 1/2) ≡ (0, 1, 1/2)": [61, 61, 66, 66, 85, 85, 104, 104, 130, 130, 137, 137, 150, 150, 175, 175, 202, 202, 207, 207, 230, 230, 239, 239, 252, 252, 276, 276, 296, 296, 306, 306, 339, 339, 344, 344, 370, 370, 402, 402, 437, 437], "q = (0, 0, 1/2)": [62, 62, 69, 69, 78, 78, 101, 101, 115, 115, 142, 142, 163, 163, 174, 174, 193, 193, 204, 204, 232, 232, 241, 241, 266, 266, 278, 278, 287, 287, 299, 299, 337, 337, 353, 353, 375, 375, 398, 398, 434, 434], "q = (1/2, 1/2, 1/2)": [66, 70, 77, 82, 93, 97, 109, 110, 120, 132, 132, 135, 157, 163, 165, 172, 178, 190, 207, 207, 225, 227, 241, 247, 252, 260, 265, 281, 281, 293, 300, 301, 326, 332, 336, 340, 371, 371, 393, 398, 444, 444]}, "dispersion_cm-1": {"(ζ, 0, 0)": {"ζ = 0": [0, 0, 0, 48, 58, 99, 105, 114, 115, 124, 132, 144, 152, 157, 157, 186, 191, 202, 209, 211, 216, 224, 226, 232, 250, 257, 260, 287, 293, 297, 316, 320, 321, 323, 359, 360, 372, 391, 392, 411, 421, 449], "ζ = 1/2*": [60, 68, 79, 81, 89, 96, 115, 117, 127, 132, 137, 140, 146, 153, 165, 171, 177, 190, 207, 210, 218, 227, 231, 232, 238, 252, 260, 264, 280, 289, 299, 310, 316, 331, 351, 361, 370, 377, 400, 400, 434, 454], "ζ = 1": [20, 32, 43, 56, 80, 92, 94, 114, 115, 116, 133, 134, 144, 150, 173, 175, 191, 197, 199, 213, 224, 227, 230, 254, 254, 255, 260, 261, 284, 304, 305, 305, 315, 348, 356, 357, 368, 389, 398, 403, 417, 472]}, "(0, ζ, 0)": {"ζ = 0": [0, 0, 0, 47, 58, 99, 105, 113, 114, 122, 124, 152, 152, 155, 157, 186, 186, 191, 211, 216, 219, 224, 229, 237, 254, 257, 260, 266, 287, 297, 310, 320, 321, 350, 350, 360, 360, 391, 392, 411, 411, 472], "ζ = 1/2*": [15, 25, 38, 48, 62, 93, 99, 114, 121, 122, 129, 137, 150, 154, 162, 178, 194, 195, 203, 215, 224, 226, 227, 241, 254, 259, 260, 265, 284, 300, 308, 313, 319, 349, 353, 358, 365, 390, 394, 407, 415, 472], "ζ = 1": [20, 32, 43, 56, 80, 92, 94, 114, 115, 116, 133, 134, 144, 150, 173, 175, 191, 197, 199, 213, 224, 227, 230, 254, 254, 255, 260, 261, 284, 304, 305, 305, 315, 348, 356, 357, 368, 389, 398, 403, 417, 472]}, "(0, 0, ζ)": {"ζ = 0": [0, 0, 0, 58, 71, 99, 105, 114, 116, 124, 124, 144, 152, 157, 162, 186, 191, 209, 211, 215, 216, 221, 224, 232, 250, 257, 260, 287, 293, 297, 316, 319, 320, 321, 350, 360, 372, 391, 392, 411, 418, 449], "ζ = 1/4*": [33, 40, 54, 66, 79, 90, 99, 105, 114, 127, 129, 149, 156, 159, 165, 186, 194, 196, 209, 210, 222, 230, 231, 246, 254, 255, 264, 284, 288, 295, 309, 310, 323, 331, 356, 357, 373, 383, 392, 406, 424, 444], "ζ = 1/2": [62, 62, 69, 69, 78, 78, 101, 101, 115, 115, 142, 142, 163, 163, 174, 174, 193, 193, 204, 204, 232, 232, 241, 241, 266, 266, 278, 278, 287, 287, 299, 299, 337, 337, 353, 353, 375, 375, 398, 398, 434, 434]}}, "density_of_states": {"bin_width_cm-1": 25, "percent_of_modes": [0, 2, 6, 6, 8, 8, 7, 6, 7, 8, 7, 6, 7, 5, 5, 4, 3, 3, 1]}, "mean_frequency_cm-1": 228, "mean_frequency_by_element_cm-1": {"Tl": 125, "Sr": 131, "F": 267}, "debye_temperature_of_the_mean_frequency_K": 437, "widest_gap_cm-1": 0, "zero_point_energy_meV_per_atom": 42.3, "vibrational_free_energy_meV_per_atom": {"50 K": 42, "100 K": 39, "200 K": 25, "298 K": 1, "600 K": -114, "1000 K": -325}, "vibrational_entropy_J_per_K_mol_atoms": {"50 K": 2.5, "100 K": 8.2, "200 K": 19.3, "298 K": 27.7, "600 K": 44.1, "1000 K": 56.6}, "isochoric_heat_capacity_J_per_K_mol_atoms": {"50 K": 4.9, "100 K": 12.1, "200 K": 19.6, "298 K": 22.2, "600 K": 24.2, "1000 K": 24.7}, "isochoric_specific_heat_at_298_K_J_per_g_K": 0.402, "mean_on_site_force_constant_N_per_m": {"Tl": 269, "Sr": 104, "F": 90}, "rms_displacement_along_one_axis_at_298_K_Å": null, "rms_displacement_along_one_axis_at_0_K_Å": null, "rms_displacement_by_axis_at_298_K_Å": null}, "structure": {"cell": {"a": 4.326, "b": 15.586, "c": 5.574, "beta": 92.6}, "sites": [["Tl", "4e", 0, 0.0766, 0.25], ["Sr", "4e", 0, 0.3251, 0.25], ["F", "4e", 0, 0.628, 0.25], ["F", "8f", 0.0078, 0.1894, -0.0011], ["F", "8f", 0.2399, 0.0372, 0.604]], "relaxed_in": "r²SCAN", "starting_structure": "a calculated one, made by putting other elements into a structure from the Materials Project or the Crystallography Open Database and relaxing it with the learned potential PET-OMat"}, "ground_state": {"method": "r²SCAN", "program": "dft", "energy_above_hull_meV_per_atom": 0, "magnetic_order": "none"}, "notes_on_the_results": {"notes": ["No mode is imaginary at the wavevectors that were calculated. Between them the interpolation dips to 5i cm⁻¹ in a few modes, which is probably its own error.", "The zone's boundary is listed only where a wave doubles the cell. The softest mode there has 48% of its kinetic energy on Sr, 28% on F and 25% on Tl.", "The spectrum has no gap wider than 6 cm⁻¹.", "The displacements are unsettled and may be far off, and the sums at 50 to 200 K are less sure than the rest, since they rest on the longest waves, which the interpolation makes too soft."]}, "run_times": {"this_property": ["r²SCAN single point, 101 runs: from 6 s (14 atoms, 48 k-points) to 35 s (28 atoms, 24 k-points) on 4 vCPUs, summing to 35 min.", "r²SCAN DFPT permittivity and Born charges with their ground state (14 atoms, 48 k-points, further k-points of its own for the field's response): 57 s on 4 vCPUs (Intel Xeon 6975P-C).", "phonopy, phonon spectrum and thermal properties from given force constants (14 atoms): 6 s on 4 vCPUs (AMD EPYC).", "phonopy, phonon density of states from given force constants (14 atoms): 3 s on 4 vCPUs (AMD EPYC).", "phonopy, phonon dispersion from given force constants (14 atoms): 2 s on 4 vCPUs (AMD EPYC).", "Together these used 2.4 vCPU-hours."]}}